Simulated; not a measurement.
{"formula": "CrN", "space_group": "Pmmn", "property": "the elastic constants, and the bulk, shear and Young's moduli", "method": {"name": "small strains, starting from the crystal as relaxed in BEEF-vdW", "program": "VASP 6.6.1", "run_in": "BEEF-vdW", "as_run": ["VASP strained the relaxed crystal, in BEEF-vdW."], "by_quantity": ["elastic constant C₁₁, elastic constant C₁₂, elastic constant C₁₃, elastic constant C₃₃, elastic constant C₄₄, elastic constant C₆₆: BEEF-vdW; in the listed cell's axes, as a mean over any domains of the calculated Pmmn structure"], "in_general": "The cell is strained slightly along each independent direction, its atoms are relaxed, and the elastic constants are read from the stresses, in the ground state's own method and magnetic order. The moduli are Hill's means for a dense polycrystal at 0 K. They say how a perfect crystal gives at first, and nothing of when it yields or breaks. Our DFT code, VASP or ABINIT gives the forces and stresses, and our own scripts fit the constants to them. Outside our DFT code they also relax the atoms, and they correct VASP's stress for its cutoff."}, "notes": ["VASP strained the relaxed crystal, in BEEF-vdW."], "values": {"bulk_modulus_in_GPa": 232, "shear_modulus_in_GPa": 156, "Young's_modulus_in_GPa": 383}, "structure": {"origin_choice": 2, "cell": {"a": 3.004, "b": 4.128, "c": 2.88}, "sites": [["Cr", "2a", 0.25, 0.25, 0.2122], ["N", "2b", 0.25, 0.75, 0.2823]], "relaxed_in": "BEEF-vdW", "starting_structure": "a measured one from the Crystallography Open Database"}, "notes_on_the_results": {"notes": ["Elastic constants in GPa (atoms relaxed under strains of about 2%, x along a and y in the plane of a and b): C₁₁ = 502, C₁₂ = 90.8, C₁₃ = 174, C₂₂ = 486, C₂₃ = 81.2, C₃₃ = 420, C₄₄ = 108, C₅₅ = 217, C₆₆ = 132.", "A polycrystal, by Hill's mean: bulk modulus 232 GPa, shear modulus 156 GPa, Young's modulus 383 GPa, Poisson's ratio 0.23."]}, "run_times": {"this_calculation": ["The learned potential PET-OMat, finite-difference Hessian to precondition DFT's relaxation, 7 runs (8 atoms): 7 to 9 s each on 4 vCPUs (AMD EPYC), summing to 57 s.", "VASP, BEEF-vdW relaxation in a fixed cell for the elastic constants, 7 runs (8 atoms, 4,224 k-points, spin-polarised): from 40 min (3 steps) to 4.6 h (6 steps) on 16 vCPUs (AMD EPYC), summing to 21 h.", "Together these used 328 vCPU-hours."]}}